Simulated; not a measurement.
{"formula": "Mg10Si3O14(OH)4", "space_group": "Pnnm", "property": "the elastic constants, and the bulk, shear and Young's moduli", "method": {"name": "small strains, starting from the crystal as relaxed in revPBE+D3", "program": "our DFT code", "run_in": "revPBE+D3", "as_run": ["Our DFT code strained the relaxed crystal, in revPBE+D3."], "in_general": "The cell is strained slightly along each independent direction, its atoms are relaxed, and the elastic constants are read from the stresses, in the ground state's own method and magnetic order. The moduli are Hill's means for a dense polycrystal at 0 K. They say how a perfect crystal gives at first, and nothing of when it yields or breaks. Our DFT code, VASP or ABINIT gives the forces and stresses, and our own scripts fit the constants to them. Outside our DFT code they also relax the atoms, and they correct VASP's stress for its cutoff."}, "notes": ["Our DFT code strained the relaxed crystal, in revPBE+D3."], "values": {"bulk_modulus_in_GPa": 144, "shear_modulus_in_GPa": 96, "Young's_modulus_in_GPa": 235}, "structure": {"cell": {"a": 5.105, "b": 13.983, "c": 8.735}, "sites": [["Mg", "4e", 0, 0, 0.3417], ["Mg", "4f", 0, 0.5, 0.3217], ["Mg", "4g", 0.3334, 0.174, 0], ["Mg", "8h", 0.1573, 0.8232, 0.1761], ["H", "8h", 0.0797, 0.1902, 0.3985], ["Si", "2a", 0, 0, 0], ["Si", "4g", 0.0139, 0.3763, 0], ["O", "4g", 0.0083, 0.2581, 0], ["O", "4g", 0.2962, 0.5866, 0], ["O", "4g", 0.3053, 0.9207, 0], ["O", "8h", 0.0195, 0.2467, 0.3416], ["O", "8h", 0.1459, 0.0737, 0.146], ["O", "8h", 0.1676, 0.4138, 0.157]], "relaxed_in": "revPBE+D3", "starting_structure": "a published one from the Crystallography Open Database, whose coordinates are uncertain"}, "notes_on_the_results": {"notes": ["Elastic constants in GPa (atoms relaxed under strains of about 1%, x along a and y in the plane of a and b): C₁₁ = 270, C₁₂ = 67.3, C₁₃ = 88.5, C₂₂ = 294, C₂₃ = 74.3, C₃₃ = 276, C₄₄ = 90.3, C₅₅ = 95.2, C₆₆ = 90.3.", "A polycrystal, by Hill's mean: bulk modulus 144 GPa, shear modulus 95.5 GPa, Young's modulus 235 GPa, Poisson's ratio 0.23."]}, "run_times": {"this_calculation": ["Our DFT code, revPBE+D3 relaxation in a fixed cell for the elastic constants, 7 runs (70 atoms, 36 k-points): from 13 s (1 step) to 39 s (5 steps) on 16 vCPUs (AMD EPYC), summing to 3.7 min."]}}